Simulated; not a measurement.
{"formula": "TiP2O7", "space_group": "Pa-3", "property": "elastic stiffness", "method": {"name": "r²SCAN, from the stresses under strains of about 1% with the atoms relaxed, at 0 K", "program": "dft", "known_error": "In our tests of r²SCAN on semiconductors and insulators without moments, the bulk modulus was typically 6% from the measured one (167 crystals), and the shear modulus 4%, mostly too high (57)."}, "notes": ["The constants are the independent ones, in Voigt's notation.", "The first three moduli are a polycrystal's, as Hill's means of Reuss's and Voigt's bounds, and they give the sound speeds and the Debye temperature. The hydrostatic bulk modulus is a single crystal's, in the limit of zero pressure. The minimum conductivity is Cahill's estimate of what vibrations alone would carry in the same solid fully disordered, at high temperature, and isn't the crystal's.", "An elastically stable crystal can still have unstable vibrations.", "The remaining notes are on the crystal's structure and ground state.", "A real form can lie above another if it is made at high pressure or temperature. DFT can also misrank two forms, as r²SCAN puts rutile above anatase, and hcp Co above bcc.", "In a wide-gap oxide of Ti, V, Nb, Ta, Mo or W, the gap in r²SCAN is typically 0 to 15% below the measured edge of absorption, by our tests."], "values": {"bulk_modulus_GPa": 135, "shear_modulus_GPa": 58.0, "young_modulus_GPa": 152, "poisson_ratio": 0.31, "elastically_stable": true, "elastic_constants_GPa": {"C11": 249, "C12": 77.7, "C44": 44.4}, "density_g_per_cm3": 2.73, "hydrostatic_bulk_modulus_GPa": 135, "bulk_modulus_bounds_GPa": [135, 135], "shear_modulus_bounds_GPa": [55.0, 60.9], "universal_anisotropy_index": 0.54, "bulk_over_shear_modulus": 2.33, "young_moduli_along_x_y_z_GPa": [212, 212, 212], "linear_compressibilities_along_x_y_z_per_TPa": [2.47, 2.47, 2.47], "longitudinal_sound_speed_km_per_s": 8.82, "transverse_sound_speed_km_per_s": 4.61, "mean_sound_speed_km_per_s": 5.16, "debye_temperature_K": 645, "minimum_lattice_thermal_conductivity_W_per_m_K": 1.8}, "measured": ["Measured on TiP2O7 (cubic, Pa-3): density 3.106 g/cm³ (x-ray data)."], "structure": {"cell": {"a": 8.142}, "sites": [["Ti", "4a", 0, 0, 0], ["P", "8c", 0.3883, 0.3883, 0.3883], ["O", "4b", 0.5, 0.5, 0.5], ["O", "24d", 0.0583, 0.7129, 0.4147]], "relaxed_in": "r²SCAN", "starting_structure": "a calculated one from the Materials Project"}, "ground_state": {"method": "r²SCAN", "program": "dft", "energy_above_hull_meV_per_atom": 26, "magnetic_order": "none"}, "notes_on_the_results": {"notes": ["The remaining notes are on the crystal's structure and ground state.", "The crystal lies 26 meV per atom above another structure of this formula, one built by analogy with a form of TiAs₂O₇, in space group P2_1/c."]}, "run_times": {"this_property": ["r²SCAN relaxation in a fixed cell for the elastic constants, 3 runs (40 atoms, 32 k-points): from 11 s (3 steps) to 74 s (6 steps) on 16 vCPUs, summing to 2.0 min."]}}